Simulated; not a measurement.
{"formula": "PbAl2O4", "space_group": "Ama2", "property": "electronic permittivity and Born charges", "method": {"name": "HSE06 perturbation theory, with the ions held, on the structure from r²SCAN", "program": "dft", "known_error": "In our tests of HSE06 on 19 crystals without moments, the electronic permittivity was typically 2% from the measured one, and at worst 35% too low."}, "notes": ["The indices and the reflectance, at normal incidence, hold well below the gap and above the vibrations, and the polarisability is by Clausius and Mossotti's relation. A single permittivity is a mean over directions, and the single index and the reflectance follow from the mean electronic permittivity. The principal indices are listed lowest first, and the birefringence is their spread.", "Tensors have x along a and y in the plane of a and b, and a Born tensor is that of the atom at its site's listed position, with a row for each direction of the field. An element's sites are numbered in the structure's order.", "The structure's stability wasn't tested in HSE06.", "The values leave out spin–orbit coupling.", "The remaining notes are on the crystal's structure and ground state.", "The gap in r²SCAN is typically 20 to 30% too narrow, by our tests.", "With spin–orbit coupling a gap in r²SCAN is usually too narrow, so it needn't be nearer the real one than the gap without."], "structure": {"cell": {"a": 8.467, "b": 9.252, "c": 5.084}, "sites": [["Pb", "4b", 0.25, 0.0299, 0], ["Al", "8c", 0.0542, 0.1718, 0.4687], ["O", "4a", 0, 0, 0.3588], ["O", "4b", 0.25, 0.1856, 0.3501], ["O", "8c", 0.0555, 0.1911, 0.8126]], "relaxed_in": "r²SCAN", "starting_structure": "a measured one from the Crystallography Open Database"}, "values": {"electronic_permittivity": 3.34, "refractive_index": 1.83, "principal_refractive_indices": [1.807, 1.836, 1.839], "birefringence": 0.032, "reflectance_below_the_gap": 0.086, "electronic_polarisability_Å3_per_formula_unit": 10.4, "electronic_permittivity_tensor": [[3.37, 0, 0], [0, 3.26, 0], [0, 0, 3.38]], "born_charges_e": [{"site": "Pb", "mean": 2.99, "tensor": [[3.35, 0, 0], [0, 2.79, -0.02], [0, 0.04, 2.84]]}, {"site": "Al", "mean": 2.66, "tensor": [[2.51, -0.06, 0.21], [-0.17, 2.69, -0.13], [-0.19, 0.2, 2.78]]}, {"site": "O1", "mean": -2.07, "tensor": [[-2.04, -0.36, 0], [-0.6, -2.22, 0], [0, 0, -1.94]]}, {"site": "O2", "mean": -2.11, "tensor": [[-2.32, 0, 0], [0, -1.89, -0.63], [0, -0.68, -2.13]]}, {"site": "O3", "mean": -2.07, "tensor": [[-2.0, 0.74, -0.05], [0.61, -2.03, 0.01], [-0.14, 0.19, -2.17]]}]}, "measured": ["Measured on Pb(AlO2)2 (phase not stated): refractive index 1.91 (at 589 nm, middle principal value)."], "ground_state": {"method": "r²SCAN", "program": "dft", "energy_above_hull_meV_per_atom": 6, "magnetic_order": "none"}, "run_times": {"this_property": ["HSE06 single point (14 atoms, 18 k-points): 10 s on 16 vCPUs (AMD EPYC).", "HSE06 DFPT permittivity and Born charges with their ground state (14 atoms, 18 k-points, further k-points of its own for the field's response): 41 s on 16 vCPUs (AMD EPYC).", "Together these used 14 vCPU-minutes."]}}